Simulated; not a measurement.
{"formula": "Sc2Co5SnB2", "space_group": "P4/mbm", "property": "electric field gradients and quadrupole couplings", "method": {"name": "r²SCAN", "program": "dft", "known_error": "In our tests on 74 crystals, none a known magnet or with a U, 83 quadrupole couplings lay typically 10% from the measured ones, but small ones can be far off, and in four salts with nearly degenerate d orbitals Fe's Mössbauer splittings were mostly 1.6 to 3 times too large."}, "notes": ["The gradients are for atoms at rest. Vzz is the tensor's principal value of largest size. A coupling is the size of eQVzz/h, for the isotope's tabulated quadrupole moment Q (Stone, IAEA, INDC(NDS)-0833, 2021). A site's number counts its element's sites in the structure's order.", "Spin–orbit coupling is left out, which can move the gradients at and beside Sn. In our tests it moved some heavy elements' by next to nothing, and Bi's in Bi₂Se₃ by over half.", "At Sc, Co1, Co2 and Sn, a coarser mesh of k-points may change the gradient by up to a quarter, or by 0.04 × 10²¹ V/m² where it is small.", "The gradients are those of the magnetic state, whose order, uneven filling of the orbitals or slight distortion can give a site a gradient or an asymmetry that the structure's symmetry forbids. Where it makes a site's atoms differ, the largest is given. An NQR line leaves out the hyperfine field of that order, which would split it.", "The remaining notes are on the crystal's structure and ground state.", "r²SCAN puts the magnetic metals Cr, Fe and Co too low in energy beside many of their compounds, so one that has been made can seem unstable, most of all where that element is among its competing phases.", "r²SCAN can give a metal moments that are too large, or that the real one lacks, and can choose the wrong order."], "caution": "Some of these results are doubtful; see the notes after them.", "structure": {"cell": {"a": 8.86, "c": 3}, "sites": [["Sc", "4g", 0.1768, 0.6768, 0], ["Co", "2c", 0, 0.5, 0.5], ["Co", "8j", 0.0695, 0.2303, 0.5], ["Sn", "2a", 0, 0, 0], ["B", "4g", 0.3821, 0.8821, 0]], "relaxed_in": "r²SCAN", "starting_structure": "a calculated one from the Alexandria database"}, "values": {"sites": {"Sc": {"Vzz_1e21_V_per_m2": -1.89, "asymmetry": 0.01, "isotope": "45Sc", "quadrupole_coupling_size_MHz": 10.1, "highest_NQR_line_MHz": 2.16}, "Co1": {"Vzz_1e21_V_per_m2": 5.71, "asymmetry": 0.4, "isotope": "59Co", "quadrupole_coupling_size_MHz": 58.0, "highest_NQR_line_MHz": 12.2}, "Co2": {"Vzz_1e21_V_per_m2": 1.88, "asymmetry": 0.15, "isotope": "59Co", "quadrupole_coupling_size_MHz": 19.0, "highest_NQR_line_MHz": 4.07}, "Sn": {"Vzz_1e21_V_per_m2": 12.1, "asymmetry": 0.0}, "B": {"Vzz_1e21_V_per_m2": 0.3, "asymmetry": 0.83, "Vzz_axis": "at right angles to c", "isotope": "11B", "quadrupole_coupling_size_MHz": 0.294, "highest_NQR_line_MHz": 0.163}}}, "ground_state": {"method": "r²SCAN", "program": "dft", "energy_above_hull_meV_per_atom": 12, "magnetic_order": "ferrimagnetic", "kind_of_order_is_decided_in_this_method": false}, "notes_on_the_results": {"notes": ["By Löwdin's projections, B's p orbital along the axis of Vzz holds 0.94 electrons, and the two across it 0.96 each on average. These counts move charge from anions to cations, so they compare only between sites with like neighbours, and to about 0.03 electron. In our tests an imbalance of under 0.2 electron followed the gradient poorly.", "Where the asymmetry is near 1, Vzz's sign and axis say little.", "The remaining notes are on the crystal's structure and ground state.", "The magnetic order is undecided, since the lowest states are too close to rank with confidence."]}, "run_times": {"this_property": ["r²SCAN single point with electric field gradients, 3 runs (20 atoms, spin-polarised): from 2.5 min (750 k-points) to 7.2 min (352 k-points) on 16 vCPUs, summing to 13 min.", "r²SCAN single point (20 atoms, 352 k-points, spin-polarised): 7.5 min on 16 vCPUs (AMD EPYC).", "Together these used 5.5 vCPU-hours."]}}